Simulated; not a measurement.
{"formula": "Ba2Pd4CuSn3", "space_group": "P-4m2", "property": "relaxed structure and formation energy", "method": {"name": "r²SCAN", "program": "dft", "known_error": "On alloys and other crystals with few anions or none in our tests, it missed measured formation enthalpies by 0.05 eV per atom and volumes by 1.5% on average. Its competing phases and elements may have used any of our builds. Put on one zero, their energies agreed within 0.13 meV per atom in nine of ten, but about one magnetic run in fifty ended in another state."}, "notes": ["A learned potential took the relaxation's first steps, and DFT finished it. No distortion of lower symmetry was looked for, except any that an order of spins or orbitals brings, so the crystal may be unstable against one.", "The values with spin–orbit coupling rest on a further run, with no atom moved. All the others leave it out.", "The hull is built from a list of measured and predicted phases of these elements, in the same method. Most of those were relaxed by a learned potential and then loosely by DFT, which in a few left the potential's cell as it was.", "In our tests the cohesive energies of 22 transition metals missed by 0.4 eV per atom on average, and a compound carries its elements' errors in proportion.", "The states at the Fermi level are averaged over about 0.1 eV.", "A label such as Pd1 counts that element's sites, in the structure's order.", "The formation energy is relative to bcc Ba, fcc Pd (ferromagnetic in r²SCAN, unlike the real metal; the moments lower that metal by about 10 meV per Pd atom), fcc Cu and grey Sn.", "Our list of phases has no other structure of this formula, so none was compared.", "r²SCAN puts grey tin, the reference for Sn, about 0.1 eV per atom too far below white tin, the metal (against the real difference in Mehl et al., arXiv:2010.07168). So a metal's formation energy can be about 0.1 eV too high for each Sn atom, as our fit to measured intermetallics also finds, with a wide scatter. That changes its energy above the hull only where elemental Sn is a competing phase."], "values": {"formation_energy_eV_per_atom": -0.62, "energy_above_hull_meV_per_atom": 59, "cohesive_energy_eV_per_atom": 4.03, "band_gap_eV": 0.0, "states_at_fermi_level_per_eV_per_atom": 0.51, "unenhanced_sommerfeld_coefficient_mJ_per_K2_per_mol_of_atoms": 1.21, "density_g_per_cm3": 7.91, "volume_Å3_per_atom": 23.5, "magnetic_order": "none", "formation_energy_with_spin_orbit_eV_per_atom": -0.616, "band_gap_with_spin_orbit_eV": 0.0, "states_at_fermi_level_with_spin_orbit_per_eV_per_atom": 0.52, "dimensions_of_bonding": 3, "is_polar": false, "nearest_neighbours_Å": {"Pd–Cu": 2.68, "Pd–Sn": 2.68, "Ba–Cu": 3.52}, "neighbours": {"Ba": "2 Cu at 3.52 Å, 6 Sn (2 at 3.52 and 4 at 3.60 Å) and 8 Pd (4 at 3.54 and 4 at 3.63 Å) [1 more Sn at 4.11 Å]", "Pd1 and Pd2": "4 Sn at 2.68 Å, 4 Pd at 3.29 Å and 4 Ba at 3.63 Å", "Pd3": "2 Cu at 2.68 Å, 3 Sn (2 at 2.68 and 1 at 2.76 Å) and 4 Ba at 3.54 Å", "Cu": "4 Pd at 2.68 Å, 4 Sn at 3.29 Å and 4 Ba at 3.52 Å", "Sn1": "4 Pd at 2.68 Å, 4 Cu at 3.29 Å and 4 Ba at 3.52 Å", "Sn2": "5 Pd (4 at 2.68 and 1 at 2.76 Å) and 4 Ba at 3.60 Å [1 more Ba at 4.11 Å]"}, "lowest_mixture_of_other_formulas": [{"formula": "BaPd2Sn2", "space_group": "P2_1/m", "share_of_atoms": 0.5, "formation_energy_eV_per_atom": -0.752, "structure_is_from": "OQMD"}, {"formula": "BaPd2Sn", "space_group": "Pmmn", "share_of_atoms": 0.4, "formation_energy_eV_per_atom": -0.755, "structure_is_from": "Alexandria"}, {"formula": "Cu", "share_of_atoms": 0.1}], "energy_above_that_mixture_meV_per_atom": 59}, "structure": {"cell": {"a": 4.659, "c": 10.83}, "sites": [["Ba", "2g", 0, 0.5, 0.2567], ["Pd", "1a", 0, 0, 0], ["Pd", "1b", 0.5, 0.5, 0], ["Pd", "2g", 0, 0.5, 0.6229], ["Cu", "1c", 0.5, 0.5, 0.5], ["Sn", "1d", 0, 0, 0.5], ["Sn", "2g", 0, 0.5, 0.8775]], "relaxed_in": "r²SCAN", "before_relaxation": {"source": "a calculated one from the Alexandria database", "space_group": "P-4m2", "cell": {"a": 4.736, "c": 10.805}, "sites": [["Ba", "2g", 0, 0.5, 0.2554], ["Pd", "1a", 0, 0, 0], ["Pd", "1b", 0.5, 0.5, 0], ["Pd", "2g", 0, 0.5, 0.6231], ["Cu", "1c", 0.5, 0.5, 0.5], ["Sn", "1d", 0, 0, 0.5], ["Sn", "2g", 0, 0.5, 0.8794]]}}, "notes_on_the_results": {"notes": ["No lower state came from starting with parallel or opposed spins."]}, "run_times": {"relaxation_and_ground_state": ["The learned potential PET-MAD, first guess at the structure, which DFT may not use (10 atoms): 9 s on 4 vCPUs (AMD EPYC).", "r²SCAN single point, 11 runs: from 18 s (10 atoms, 128 k-points, light settings) to 75 s (20 atoms, 64 k-points, spin-polarised, light settings) on 4 vCPUs (AMD EPYC), summing to 6.1 min.", "r²SCAN single point (20 atoms, 64 k-points, spin-polarised, light settings): 34 s on 16 vCPUs (AMD EPYC).", "r²SCAN relaxation (10 atoms, 192 k-points, 7 steps): 19 s on 16 vCPUs (AMD EPYC).", "r²SCAN single point with band energies (10 atoms, 196 k-points, bands at 111 k-points): 36 s on 16 vCPUs (AMD EPYC).", "r²SCAN single point with density of states (10 atoms, 147 k-points, 1,176-point k-mesh for the density of states): 14 s on 16 vCPUs (AMD EPYC).", "r²SCAN+SOC single point with density of states (10 atoms, 147 k-points, 1,176-point k-mesh for the density of states): 69 s on 16 vCPUs (AMD EPYC).", "Together these used 71 vCPU-minutes."]}}